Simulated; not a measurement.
{"series": "Ions by the loss of X from SbPhX2, in the gas", "what_changes": "the ligand X", "about": "These values are gathered from the members' own records, and the series may have further members that aren't given here. A pair of members is compared in the methods that have both. The methods disagree on it if two put it in opposite orders, each by more than any stated margin, and it's otherwise too close to tell if one is within that margin. Signs are counted likewise. A percentage is null where the mean size is within the margin. Agreement between methods doesn't show that they're right.", "quantities": [{"quantity": "the threshold at 0 K of dissociative attachment, with the electron on what is lost, in eV", "methods_and_checks": ["A threshold is the least energy that an electron has to bring for the parts at rest, with no barrier or resonance calculated, and a negative one means that the step gives out energy. Single points in PySCF, in a triple-zeta basis with diffuse functions (quadruple zeta for CCSD(T)), on ωB97X-D3(BJ) structures, with a shared spin–orbit shift and, unless the value is vertical, zero-point energy. A member may never have been made. Each ion has the lowest form that any start reached. Other isomers weren't searched for, and may lie lower. Thresholds of attachment aren't checked against measurements."], "members": [{"member": "e⁻ + SbH2Ph → SbHPh + H⁻ (X = H)", "ωB97M-V": 1.94, "PBE0-D3(BJ)": 2.03, "r²SCAN-D4": 1.94, "B2GP-PLYP-D3(BJ)": 2.15, "CCSD(T)": 1.99}, {"member": "e⁻ + SbMe2Ph → SbMePh + CH3⁻ (X = Me)", "ωB97M-V": 2.42, "PBE0-D3(BJ)": 2.48, "r²SCAN-D4": 2.34, "B2GP-PLYP-D3(BJ)": 2.49, "CCSD(T)": 2.4}, {"member": "e⁻ + SbPhCl2 → SbPhCl + Cl⁻ (X = Cl)", "ωB97M-V": -0.22, "PBE0-D3(BJ)": -0.16, "r²SCAN-D4": -0.21, "B2GP-PLYP-D3(BJ)": -0.13, "CCSD(T)": -0.16}], "agreement": {"margin": 0.05, "all methods": {"on_each_member's_sign": {"agree": 3, "disagree": 0}, "on_each_pair's_order": {"agree": 3, "disagree": 0}}, "PBE0-D3(BJ) against ωB97M-V": {"on_each_member's_sign": {"agree": 3, "disagree": 0}, "on_each_pair's_order": {"agree": 3, "disagree": 0}, "mean_difference": 0.07, "mean_absolute_difference_as_percent_of_the_mean_size": 4.6, "mean_absolute_difference_in_changes_between_members_as_percent_of_their_mean_size": 1.1}, "r²SCAN-D4 against ωB97M-V": {"on_each_member's_sign": {"agree": 3, "disagree": 0}, "on_each_pair's_order": {"agree": 3, "disagree": 0}, "mean_difference": -0.0233, "mean_absolute_difference_as_percent_of_the_mean_size": 2.0, "mean_absolute_difference_in_changes_between_members_as_percent_of_their_mean_size": 3.4}, "B2GP-PLYP-D3(BJ) against ωB97M-V": {"on_each_member's_sign": {"agree": 3, "disagree": 0}, "on_each_pair's_order": {"agree": 3, "disagree": 0}, "mean_difference": 0.123, "mean_absolute_difference_as_percent_of_the_mean_size": 8.1, "mean_absolute_difference_in_changes_between_members_as_percent_of_their_mean_size": 5.3}, "CCSD(T) against ωB97M-V": {"on_each_member's_sign": {"agree": 3, "disagree": 0}, "on_each_pair's_order": {"agree": 3, "disagree": 0}, "mean_difference": 0.03, "mean_absolute_difference_as_percent_of_the_mean_size": 2.8, "mean_absolute_difference_in_changes_between_members_as_percent_of_their_mean_size": 3.0}}}, {"quantity": "the threshold at 0 K of dissociative ionisation, in eV", "methods_and_checks": ["A threshold is the least energy that an electron has to bring for the parts at rest, with no barrier or resonance calculated, and a negative one means that the step gives out energy. Single points in PySCF, in a triple-zeta basis with diffuse functions (quadruple zeta for CCSD(T)), on ωB97X-D3(BJ) structures, with a shared spin–orbit shift and, unless the value is vertical, zero-point energy. A member may never have been made. Each ion has the lowest form that any start reached. Other isomers weren't searched for, and may lie lower. The check that follows covers only the members that are marked as within it. On 16 measured thresholds of dissociative ionisation (of halomethanes, three hydrides and three carbonyls), ωB97M-V is off by a mean of 0.25 eV (2.1%), which passes the limit of 3% that was set beforehand, as do its trends."], "members": [{"member": "e⁻ + SbH2Ph → SbHPh⁺ + H + 2 e⁻ (X = H)", "ωB97M-V": 10.15, "PBE0-D3(BJ)": 10.02, "r²SCAN-D4": 10.07, "B2GP-PLYP-D3(BJ)": 9.95, "CCSD(T)": 10.13}, {"member": "e⁻ + SbMe2Ph → SbMePh⁺ + CH3 + 2 e⁻ (X = Me)", "ωB97M-V": 9.54, "PBE0-D3(BJ)": 9.43, "r²SCAN-D4": 9.3, "B2GP-PLYP-D3(BJ)": 9.39, "CCSD(T)": 9.53}, {"member": "e⁻ + SbPhCl2 → SbPhCl⁺ + Cl + 2 e⁻ (X = Cl)", "ωB97M-V": 10.81, "PBE0-D3(BJ)": 10.73, "r²SCAN-D4": 10.74, "B2GP-PLYP-D3(BJ)": 10.67, "CCSD(T)": 10.77}], "agreement": {"margin": 0.05, "all methods": {"on_each_member's_sign": {"agree": 3, "disagree": 0}, "on_each_pair's_order": {"agree": 3, "disagree": 0}}, "PBE0-D3(BJ) against ωB97M-V": {"on_each_member's_sign": {"agree": 3, "disagree": 0}, "on_each_pair's_order": {"agree": 3, "disagree": 0}, "mean_difference": -0.107, "mean_absolute_difference_as_percent_of_the_mean_size": 1.0, "mean_absolute_difference_in_changes_between_members_as_percent_of_their_mean_size": 3.9}, "r²SCAN-D4 against ωB97M-V": {"on_each_member's_sign": {"agree": 3, "disagree": 0}, "on_each_pair's_order": {"agree": 3, "disagree": 0}, "mean_difference": -0.13, "mean_absolute_difference_as_percent_of_the_mean_size": 1.3, "mean_absolute_difference_in_changes_between_members_as_percent_of_their_mean_size": 13.4}, "B2GP-PLYP-D3(BJ) against ωB97M-V": {"on_each_member's_sign": {"agree": 3, "disagree": 0}, "on_each_pair's_order": {"agree": 3, "disagree": 0}, "mean_difference": -0.163, "mean_absolute_difference_as_percent_of_the_mean_size": 1.6, "mean_absolute_difference_in_changes_between_members_as_percent_of_their_mean_size": 4.7}, "CCSD(T) against ωB97M-V": {"on_each_member's_sign": {"agree": 3, "disagree": 0}, "on_each_pair's_order": {"agree": 3, "disagree": 0}, "mean_difference": -0.0233, "mean_absolute_difference_as_percent_of_the_mean_size": 0.2, "mean_absolute_difference_in_changes_between_members_as_percent_of_their_mean_size": 2.4}}}, {"quantity": "the threshold at 0 K of dissociative attachment, with the electron on what remains, in eV", "methods_and_checks": ["A threshold is the least energy that an electron has to bring for the parts at rest, with no barrier or resonance calculated, and a negative one means that the step gives out energy. Single points in PySCF, in a triple-zeta basis with diffuse functions (quadruple zeta for CCSD(T)), on ωB97X-D3(BJ) structures, with a shared spin–orbit shift and, unless the value is vertical, zero-point energy. A member may never have been made. Each ion has the lowest form that any start reached. Other isomers weren't searched for, and may lie lower. Thresholds of attachment aren't checked against measurements."], "members": [{"member": "e⁻ + SbH2Ph → SbHPh⁻ + H (X = H)", "ωB97M-V": 1.29, "PBE0-D3(BJ)": 1.2, "r²SCAN-D4": 1.18, "B2GP-PLYP-D3(BJ)": 1.23, "CCSD(T)": 1.24}, {"member": "e⁻ + SbMe2Ph → SbMePh⁻ + CH3 (X = Me)", "ωB97M-V": 1.26, "PBE0-D3(BJ)": 1.19, "r²SCAN-D4": 0.97, "B2GP-PLYP-D3(BJ)": 1.2, "CCSD(T)": 1.16}, {"member": "e⁻ + SbPhCl2 → SbPhCl⁻ + Cl (X = Cl)", "ωB97M-V": 1.69, "PBE0-D3(BJ)": 1.71, "r²SCAN-D4": 1.7, "B2GP-PLYP-D3(BJ)": 1.69, "CCSD(T)": 1.63}], "agreement": {"margin": 0.05, "all methods": {"on_each_member's_sign": {"agree": 3, "disagree": 0}, "on_each_pair's_order": {"agree": 2, "disagree": 0, "too_close_to_tell": 1}}, "PBE0-D3(BJ) against ωB97M-V": {"on_each_member's_sign": {"agree": 3, "disagree": 0}, "on_each_pair's_order": {"agree": 2, "disagree": 0, "too_close_to_tell": 1}, "mean_difference": -0.0467, "mean_absolute_difference_as_percent_of_the_mean_size": 4.2, "mean_absolute_difference_in_changes_between_members_as_percent_of_their_mean_size": 25.6}, "r²SCAN-D4 against ωB97M-V": {"on_each_member's_sign": {"agree": 3, "disagree": 0}, "on_each_pair's_order": {"agree": 2, "disagree": 0, "too_close_to_tell": 1}, "mean_difference": -0.13, "mean_absolute_difference_as_percent_of_the_mean_size": 9.7, "mean_absolute_difference_in_changes_between_members_as_percent_of_their_mean_size": 69.8}, "B2GP-PLYP-D3(BJ) against ωB97M-V": {"on_each_member's_sign": {"agree": 3, "disagree": 0}, "on_each_pair's_order": {"agree": 2, "disagree": 0, "too_close_to_tell": 1}, "mean_difference": -0.04, "mean_absolute_difference_as_percent_of_the_mean_size": 2.8, "mean_absolute_difference_in_changes_between_members_as_percent_of_their_mean_size": 14.0}, "CCSD(T) against ωB97M-V": {"on_each_member's_sign": {"agree": 3, "disagree": 0}, "on_each_pair's_order": {"agree": 2, "disagree": 0, "too_close_to_tell": 1}, "mean_difference": -0.07, "mean_absolute_difference_as_percent_of_the_mean_size": 5.0, "mean_absolute_difference_in_changes_between_members_as_percent_of_their_mean_size": 11.6}}}]}